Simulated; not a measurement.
{"material": "amorphous Zn₆₆Zr₂₆Sn₈ oxide", "family": "amorphous oxide semiconductors", "design": {"base": "Zn", "second": "Sn", "second_percent": 8, "third": "Zr", "third_percent": 26, "fourth": null, "fourth_percent": 0}, "nominal_atomic_percent": {"O": 57.26, "Sn": 3.42, "Zn": 28.21, "Zr": 11.11}, "method": "One cell of this glass, which learned potentials quenched from the melt and DFT then relaxed. One cell's values scatter about the glass's. Springs kept the hot anions from pairing. So fast a quench leaves more disorder than a real glass has, and the composition may really crystallise or unmix. VASP then calculated the cells in r²SCAN+rVV10 at one k-point, without spin. A cell counts as relaxed if no force is over 0.15 eV/Å. A learned potential proposes how the ions follow a strain or a field, and directions in which it slides are pinned. That can leave one cell's modulus a fifth too high. The moduli are Voigt's averages, an upper bound. Neighbours are counted within 1.32 times the cation's usual distance to its three nearest anions, and their means are over the cations. The mean bond length averages each kind of bond's median. The formation energy is from the elements' crystals and molecules, whose runs had their own cutoff and k-meshes, with no correction. The electrons' responses are plain r²SCAN's. ε∞ is from our DFT code, by perturbation theory on a 3×3×3 mesh, with the cells as VASP had relaxed them. The ions' part of κ is VASP's, with Born charges from a finite field at one k-point. The spectrum is VASP's, of independent electrons on a 3×3×3 mesh, with the empty bands raised by HSE06's shift. Tauc's line is fitted where α is 30,000 to 200,000 per cm, and no gap is given where it ends well below the cells' lowest transitions. The index is at 633 nm, from our DFT code's ε∞, with that spectrum's dispersion.", "check_against_measurements": {"summary": "Against measurements on dense films and bulk glasses of oxides and oxynitrides, this method's mean error, and its root-mean-square error in a change, were: density 1% low and 5% (45 cases); Young's modulus 18% low and 21% (29 cases); index 1% high and 3% (34 cases); dielectric constant κ 3% low and 37% (76 cases); Tauc gap 13% low and 23% (31 cases, and 1 with no value). Over amorphous materials of all sorts, they were 1% high and 2% for 50 bond lengths, and 1% high and 13% for 53 coordination numbers. No formation energy or thermal conductivity was compared. Those cases had ε∞ from VASP's finite field at one k-point, so the index and κ with our DFT code's ε∞ haven't been compared with measurements.", "properties": {"density": {"bar": "met", "least_change_taken_as_resolved": "12%"}, "Young's modulus": {"bar": "missed, with an error in a change of 21% (23% among films), against a bar of 11% and 64% for predicting no change", "least_change_taken_as_resolved": "26%"}, "refractive index": {"bar": "missed, with an error in a change of 4.1% among films, against a bar of 3.5% and 19% for predicting no change", "least_change_taken_as_resolved": "7%"}, "dielectric constant κ": {"bar": "missed, with an error in a change of 37% (45% among films), against a bar of 15% and 90% for predicting no change", "least_change_taken_as_resolved": "57%"}, "mean bond length": {"bar": "missed, with an error in a change of 2.7% among films, against a bar of 2% and 22% for predicting no change", "least_change_taken_as_resolved": "4%"}, "mean coordination number": {"bar": "missed, with an error in a change of 13% (15% among films), against a bar of 10% and 69% for predicting no change", "least_change_taken_as_resolved": "17%"}}}, "atoms_in_the_cell": {"O": 56, "Sn": 3, "Zn": 28, "Zr": 11}, "density_g_per_cm3": 5.405, "youngs_modulus_gpa": 99.324, "mean_coordination": 4.69, "mean_bond_length_angstrom": 2.029, "formation_energy_ev_per_atom": -2.253, "static_dielectric_constant": 15.203, "refractive_index": 2.062, "bulk_modulus_gpa": 94.355, "shear_modulus_gpa": 37.493, "electronic_dielectric_constant": 4.097, "hse06_gap_between_levels_at_gamma_ev": 3.509, "failures": [], "structure_from_the_learned_potential": {"cubic_cell_side_angstrom": 10.807, "positions_angstrom": {"O": [[8.528, 4.644, 2.794], [1.511, 2.304, 8.343], [4.798, 4.515, 10.755], [0.669, 0.009, 7.073], [1.031, 0.18, 10.556], [2.355, 4.626, 9.062], [10.791, 3.53, 3.46], [7.29, 2.159, 1.729], [1.786, 2.418, 5.763], [2.937, 2.167, 0.009], [5.606, 7.182, 0.663], [0.258, 3.409, 0.63], [5.8, 5.963, 5.605], [3.746, 7.955, 5.974], [4.436, 1.404, 2.682], [2.665, 6.5, 0.592], [8.696, 7.802, 0.254], [7.657, 4.133, 7.448], [3.861, 0.553, 5.714], [6.074, 2.573, 9.576], [3.133, 9.89, 1.273], [9.533, 9.491, 8.151], [0.432, 8.008, 6.212], [6.654, 3.295, 4.844], [7.287, 7.066, 8.618], [1.68, 1.4, 2.729], [1.351, 10.375, 4.411], [9.345, 9.062, 4.031], [0.626, 6.575, 4.056], [8.238, 4.148, 0.108], [8.604, 6.141, 5.398], [6.568, 8.757, 5.534], [0.041, 4.733, 7.04], [9.562, 1.243, 3.163], [6.966, 0.605, 4.332], [7.107, 9.955, 1.854], [2.592, 5.307, 5.842], [2.763, 4.464, 2.336], [6.632, 1.317, 6.949], [9.687, 1.816, 5.943], [9.504, 2.205, 8.68], [3.634, 6.981, 3.113], [3.928, 1.287, 8.587], [5.708, 4.549, 2.556], [2.59, 9.827, 8.489], [4.276, 3.829, 7.453], [0.754, 8.768, 2.114], [4.727, 9.686, 3.804], [6.758, 7.125, 3.271], [5.094, 10.795, 10.651], [4.084, 6.908, 8.544], [9.518, 1.389, 0.444], [10.566, 6.033, 1.217], [7.65, 10.515, 9.663], [5.457, 9.893, 7.698], [0.794, 7.718, 9.553]], "Sn": [[0.455, 8.637, 4.21], [3.979, 3.268, 9.407], [1.894, 3.983, 7.143]], "Zn": [[7.835, 0.458, 0.612], [9.614, 0.56, 7.571], [4.192, 5.942, 6.777], [2.381, 6.545, 9.478], [5.147, 10.474, 1.887], [7.153, 8.05, 1.511], [9.482, 3.447, 7.066], [1.184, 10.649, 1.724], [8.069, 7.903, 4.76], [4.012, 8.672, 7.719], [1.368, 4.966, 0.983], [2.384, 5.508, 3.966], [8.81, 5.894, 0.282], [10.717, 7.855, 0.524], [3.045, 2.58, 1.976], [5.692, 6.939, 9.596], [8.189, 8.658, 9.277], [7.39, 6.063, 7.017], [2.627, 8.1, 1.715], [3.193, 0.233, 3.837], [6.064, 2.169, 3.273], [10.26, 5.441, 3.058], [7.898, 3.317, 9.208], [6.398, 3.549, 0.696], [8.34, 10.536, 3.265], [7.916, 1.894, 5.385], [10.555, 6.2, 5.892], [5.982, 3.258, 6.758]], "Zr": [[9.349, 2.875, 1.855], [5.738, 10.572, 5.723], [0.267, 1.997, 10.065], [4.994, 7.799, 4.494], [0.606, 8.963, 7.964], [6.06, 0.566, 8.911], [0.391, 1.796, 4.311], [4.427, 5.762, 1.53], [2.447, 0.872, 7.108], [3.124, 0.118, 10.268], [7.02, 5.16, 4.004]]}}, "structure_relaxed_by_dft": {"cubic_cell_side_angstrom": 10.787, "positions_angstrom": {"O": [[8.518, 4.642, 2.78], [1.536, 2.301, 8.325], [4.789, 4.545, 10.697], [0.633, 0.036, 7.145], [1.032, 0.148, 10.494], [2.34, 4.625, 9.051], [10.782, 3.536, 3.462], [7.289, 2.158, 1.717], [1.791, 2.417, 5.752], [2.923, 2.156, 0.0], [5.584, 7.178, 0.672], [0.253, 3.409, 0.623], [5.789, 5.957, 5.59], [3.733, 7.941, 5.946], [4.42, 1.401, 2.662], [2.663, 6.492, 0.59], [8.678, 7.793, 0.263], [7.638, 4.116, 7.417], [3.863, 0.57, 5.691], [6.05, 2.571, 9.567], [3.124, 9.871, 1.261], [9.464, 9.439, 8.093], [0.445, 7.998, 6.22], [6.634, 3.286, 4.83], [7.268, 7.021, 8.619], [1.657, 1.376, 2.718], [1.361, 10.391, 4.511], [9.345, 9.051, 4.045], [0.636, 6.585, 4.052], [8.222, 4.14, 0.105], [8.594, 6.114, 5.382], [6.559, 8.738, 5.521], [0.042, 4.731, 7.04], [9.541, 1.247, 3.173], [6.955, 0.607, 4.316], [7.098, 9.941, 1.855], [2.575, 5.302, 5.827], [2.762, 4.451, 2.326], [6.633, 1.317, 6.934], [9.673, 1.809, 5.94], [9.48, 2.211, 8.682], [3.624, 6.959, 3.106], [3.926, 1.279, 8.561], [5.699, 4.515, 2.542], [2.598, 9.805, 8.45], [4.258, 3.826, 7.432], [0.755, 8.78, 2.144], [4.717, 9.67, 3.792], [6.743, 7.102, 3.261], [5.096, 10.743, 10.618], [4.073, 6.882, 8.525], [9.543, 1.359, 0.468], [10.557, 6.034, 1.22], [7.663, 10.516, 9.641], [5.457, 9.873, 7.679], [0.788, 7.721, 9.566]], "Sn": [[0.48, 8.646, 4.236], [3.964, 3.264, 9.384], [1.893, 3.976, 7.131]], "Zn": [[7.835, 0.462, 0.618], [9.535, 0.549, 7.579], [4.178, 5.934, 6.757], [2.369, 6.549, 9.461], [5.141, 10.457, 1.871], [7.135, 8.045, 1.509], [9.468, 3.44, 7.056], [1.152, 10.641, 1.674], [8.068, 7.884, 4.758], [4.018, 8.644, 7.7], [1.372, 4.961, 0.958], [2.373, 5.487, 3.952], [8.811, 5.88, 0.295], [10.692, 7.864, 0.553], [3.022, 2.571, 1.967], [5.67, 6.847, 9.592], [8.152, 8.631, 9.267], [7.372, 6.046, 7.004], [2.618, 8.087, 1.717], [3.181, 0.242, 3.819], [6.045, 2.17, 3.254], [10.257, 5.444, 3.058], [7.869, 3.333, 9.187], [6.378, 3.547, 0.689], [8.335, 10.506, 3.26], [7.92, 1.901, 5.343], [10.555, 6.186, 5.875], [5.955, 3.24, 6.728]], "Zr": [[9.345, 2.872, 1.854], [5.729, 10.556, 5.704], [0.273, 1.993, 10.036], [4.99, 7.785, 4.471], [0.581, 8.956, 7.973], [6.063, 0.567, 8.884], [0.394, 1.794, 4.319], [4.426, 5.747, 1.533], [2.44, 0.852, 7.086], [3.124, 0.103, 10.234], [7.02, 5.144, 3.999]]}}, "run_times": ["r²SCAN response to a field in our DFT code, 4 runs (98 to 101 atoms): 26 to 32 s each on one H100."]}